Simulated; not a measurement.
{"material": "amorphous Al₀.₈B₀.₂O₁.₅ on 4H-SiC", "family": "amorphous insulators on GaN and silicon carbide", "design": {"channel": "4H-SiC", "host": "Al", "guest": "B", "share": 0.2, "nitrogen": 0}, "what": "one periodic stack of amorphous Al₀.₈B₀.₂O₁.₅ and 4H-SiC(0001), with two interfaces", "formula": "Al37B9C120H24O81Si120", "method": "Quenched from the melt with the learned potential PET-MAD, and partly relaxed in r²SCAN with the channel's inner planes held. The barriers use this stack's line-up, HSE06 edges for the channel, and dielectric-dependent PBE0 edges for the vibrating glass. The channel is two mirrored halves, whose backs are capped with hydrogen and face each other across a gap.", "check_against_measurements": {"summary": "Barriers for holes were compared with 18 photoemission values from three groups, mostly of simple oxides on GaN. A change of insulator within one group's values was 0.63 eV off, against 1.03 eV for predicting no change, but among the metal oxides alone it was hardly better than predicting no change. Barriers for electrons failed the same check (1.6 eV off, no better than no change), and oxynitrides, the interface's own dipole and the other properties are unchecked.", "properties": {"barrier for holes": {"bar": "missed, with an error in a change of 0.63 eV, where 0.5 was allowed and predicting no change gives 1.03", "least_change_taken_as_resolved": "0.65 eV"}}, "failed": {"barrier for electrons": "an error in a change of 1.63 eV, against a bar of 0.50 and 1.60 for predicting no change"}}, "known_limit": "Against 12 measured cases on GaN and SiC, ten of this method's conduction edges were within about 0.8 eV, as often high as low. MgO's was about 3 eV too low, and that of an oxide of Al and Ti 1.5 eV too high. So a change in the barrier for electrons between insulators was no better than predicting none.", "caveats": ["By our own rule, a cell is partly crystallised if its cations' strongest Bragg peak is over half a perfect crystal's. Glassy ones have 0.15 to 0.4 of it, and some lie between.", "The hybrid's gaps of these glasses can miss those of real films by about 2 eV either way. Silica's is 9.9 eV against a measured 8.9 (Afanas'ev and Stesmans, 2000), and MgO's barriers on GaN are 2.3 eV for holes and 0.1 for electrons, against a measured 1.2 and 2.8 (Supardan and colleagues, 2019)."], "against_photoemission": "This very pair wasn't compared. In the check's Al₂O₃ on 4H-SiC, the insulator's conduction edge over the channel's valence edge is 0.82 eV below one group's measured value, and the barrier for holes is 0.71 eV above one group's measured value. This design may miss by another amount.", "quench_ps": 13.8, "partly_crystallised": false, "strongest_bragg_peak_of_the_cations": 0.239, "barriers_ev": {"electrons": 1.05, "holes": 3.493}, "r2scan_gap_at_one_k_point_ev": 3.027, "largest_force_left_ev_angstrom": 0.122, "structure_from_learned_potential": {"lattice_angstrom": [[9.228, 5.328, 0.0], [-9.228, 5.328, 0.0], [0.0, 0.0, 45.682]], "sites_fractional": [["Si", 0.0033, 0.5058, 0.6009], ["Si", 0.1712, 0.8419, 0.5995], ["Si", 0.011, 0.0077, 0.6009], ["Si", 0.1693, 0.3414, 0.5995], ["Si", 0.3343, 0.6739, 0.5988], ["Si", 0.3384, 0.1812, 0.6004], ["Si", 0.4993, 0.5077, 0.6007], ["Si", 0.6681, 0.8419, 0.5989], ["Si", 0.4998, 0.0099, 0.5985], ["Si", 0.6796, 0.3413, 0.6032], ["Si", 0.8359, 0.6785, 0.6018], ["Si", 0.8338, 0.1681, 0.5989], ["C", 0.1675, 0.6715, 0.5862], ["C", 0.3354, 0.0109, 0.5857], ["C", 0.1705, 0.1748, 0.5857], ["C", 0.3352, 0.5076, 0.5853], ["C", 0.5017, 0.8412, 0.5858], ["C", 0.5095, 0.3431, 0.5882], ["C", 0.6671, 0.6736, 0.5869], ["C", 0.8392, 0.0039, 0.5867], ["C", 0.6696, 0.1726, 0.5858], ["C", 0.8383, 0.5103, 0.5879], ["C", 0.003, 0.839, 0.5864], ["C", 0.9996, 0.3374, 0.5864], ["Si", 0.1661, 0.6668, 0.5448], ["Si", 0.3335, 0.0024, 0.5447], ["Si", 0.1672, 0.1676, 0.5448], ["Si", 0.3337, 0.5011, 0.5446], ["Si", 0.5003, 0.8343, 0.5445], ["Si", 0.5022, 0.335, 0.5458], ["Si", 0.6666, 0.6675, 0.5452], ["Si", 0.8347, 0.0005, 0.5449], ["Si", 0.667, 0.1682, 0.5448], ["Si", 0.834, 0.5019, 0.5458], ["Si", 0.0003, 0.834, 0.5451], ["Si", 0.9997, 0.334, 0.5449], ["C", 0.1667, 0.5, 0.5311], ["C", 0.3333, 0.8333, 0.5311], ["C", 0.1667, 1.0, 0.5311], ["C", 0.3333, 0.3333, 0.5311], ["C", 0.5, 0.6667, 0.5311], ["C", 0.5, 0.1667, 0.5311], ["C", 0.6667, 0.5, 0.5311], ["C", 0.8333, 0.8333, 0.5311], ["C", 0.6667, 1.0, 0.5311], ["C", 0.8333, 0.3333, 0.5311], ["C", 0.0, 0.6667, 0.5311], ["C", 0.0, 0.1667, 0.5311], ["Si", 0.1667, 0.5, 0.4897], ["Si", 0.3333, 0.8333, 0.4897], ["Si", 0.1667, 1.0, 0.4897], ["Si", 0.3333, 0.3333, 0.4897], ["Si", 0.5, 0.6667, 0.4897], ["Si", 0.5, 0.1667, 0.4897], ["Si", 0.6667, 0.5, 0.4897], ["Si", 0.8333, 0.8333, 0.4897], ["Si", 0.6667, 1.0, 0.4897], ["Si", 0.8333, 0.3333, 0.4897], ["Si", 0.0, 0.6667, 0.4897], ["Si", 0.0, 0.1667, 0.4897], ["C", 0.1667, 0.6667, 0.4759], ["C", 0.3333, 0.0, 0.4759], ["C", 0.1667, 0.1667, 0.4759], ["C", 0.3333, 0.5, 0.4759], ["C", 0.5, 0.8333, 0.4759], ["C", 0.5, 0.3333, 0.4759], ["C", 0.6667, 0.6667, 0.4759], ["C", 0.8333, 0.0, 0.4759], ["C", 0.6667, 0.1667, 0.4759], ["C", 0.8333, 0.5, 0.4759], ["C", 0.0, 0.8333, 0.4759], ["C", 0.0, 0.3333, 0.4759], ["Si", 0.1667, 0.6667, 0.4345], ["Si", 0.3333, 0.0, 0.4345], ["Si", 0.1667, 0.1667, 0.4345], ["Si", 0.3333, 0.5, 0.4345], ["Si", 0.5, 0.8333, 0.4345], ["Si", 0.5, 0.3333, 0.4345], ["Si", 0.6667, 0.6667, 0.4345], ["Si", 0.8333, 0.0, 0.4345], ["Si", 0.6667, 0.1667, 0.4345], ["Si", 0.8333, 0.5, 0.4345], ["Si", 0.0, 0.8333, 0.4345], ["Si", 0.0, 0.3333, 0.4345], ["C", 1.0, 0.5, 0.4209], ["C", 0.1667, 0.8333, 0.4209], ["C", 0.0, 0.0, 0.4209], ["C", 0.1667, 0.3333, 0.4209], ["C", 0.3333, 0.6667, 0.4209], ["C", 0.3333, 0.1667, 0.4209], ["C", 0.5, 0.5, 0.4209], ["C", 0.6667, 0.8333, 0.4209], ["C", 0.5, 1.0, 0.4209], ["C", 0.6667, 0.3333, 0.4209], ["C", 0.8333, 0.6667, 0.4209], ["C", 0.8333, 0.1667, 0.4209], ["Si", 1.0, 0.5, 0.3794], ["Si", 0.1667, 0.8333, 0.3794], ["Si", 0.0, 0.0, 0.3794], ["Si", 0.1667, 0.3333, 0.3794], ["Si", 0.3333, 0.6667, 0.3794], ["Si", 0.3333, 0.1667, 0.3794], ["Si", 0.5, 0.5, 0.3794], ["Si", 0.6667, 0.8333, 0.3794], ["Si", 0.5, 1.0, 0.3794], ["Si", 0.6667, 0.3333, 0.3794], ["Si", 0.8333, 0.6667, 0.3794], ["Si", 0.8333, 0.1667, 0.3794], ["C", 0.1667, 0.6667, 0.3656], ["C", 0.3333, 0.0, 0.3656], ["C", 0.1667, 0.1667, 0.3656], ["C", 0.3333, 0.5, 0.3656], ["C", 0.5, 0.8333, 0.3656], ["C", 0.5, 0.3333, 0.3656], ["C", 0.6667, 0.6667, 0.3656], ["C", 0.8333, 0.0, 0.3656], ["C", 0.6667, 0.1667, 0.3656], ["C", 0.8333, 0.5, 0.3656], ["C", 0.0, 0.8333, 0.3656], ["C", 0.0, 0.3333, 0.3656], ["H", 0.1667, 0.6667, 0.3422], ["H", 0.3333, 0.0, 0.3422], ["H", 0.1667, 0.1667, 0.3422], ["H", 0.3333, 0.5, 0.3422], ["H", 0.5, 0.8333, 0.3422], ["H", 0.5, 0.3333, 0.3422], ["H", 0.6667, 0.6667, 0.3422], ["H", 0.8333, 0.0, 0.3422], ["H", 0.6667, 0.1667, 0.3422], ["H", 0.8333, 0.5, 0.3422], ["H", 0.0, 0.8333, 0.3422], ["H", 0.0, 0.3333, 0.3422], ["Si", 0.9952, 0.5064, 0.0006], ["Si", 0.1673, 0.833, 0.0001], ["Si", 0.0035, 0.0062, 0.0008], ["Si", 0.1657, 0.3373, 0.0008], ["Si", 0.3273, 0.6618, 0.9993], ["Si", 0.333, 0.169, 0.0005], ["Si", 0.4989, 0.4981, 0.9995], ["Si", 0.6759, 0.8385, 0.9979], ["Si", 0.4973, 0.0024, 0.998], ["Si", 0.6639, 0.3345, 0.0002], ["Si", 0.8279, 0.661, 0.0004], ["Si", 0.8295, 0.1698, 0.0013], ["C", 0.1673, 0.6686, 0.0142], ["C", 0.3313, 0.9995, 0.014], ["C", 0.1679, 0.1721, 0.0142], ["C", 0.3336, 0.5018, 0.0136], ["C", 0.5009, 0.8328, 0.0098], ["C", 0.4982, 0.334, 0.0146], ["C", 0.6655, 0.6691, 0.0131], ["C", 0.8338, 0.0025, 0.0144], ["C", 0.6618, 0.1664, 0.0138], ["C", 0.8297, 0.4998, 0.0152], ["C", 0.9988, 0.8326, 0.0123], ["C", 0.9987, 0.3382, 0.0136], ["Si", 0.1671, 0.6672, 0.0553], ["Si", 0.3333, 0.9999, 0.055], ["Si", 0.1671, 0.168, 0.0553], ["Si", 0.3336, 0.5004, 0.0551], ["Si", 0.5005, 0.8332, 0.0538], ["Si", 0.4997, 0.3334, 0.0552], ["Si", 0.6664, 0.6674, 0.0547], ["Si", 0.8329, 0.9998, 0.0552], ["Si", 0.6651, 0.1664, 0.0549], ["Si", 0.8325, 0.4998, 0.0556], ["Si", 0.9999, 0.833, 0.0547], ["Si", 0.9997, 0.3343, 0.0551], ["C", 0.1667, 0.5, 0.0688], ["C", 0.3333, 0.8333, 0.0688], ["C", 0.1667, 1.0, 0.0688], ["C", 0.3333, 0.3333, 0.0688], ["C", 0.5, 0.6667, 0.0688], ["C", 0.5, 0.1667, 0.0688], ["C", 0.6667, 0.5, 0.0688], ["C", 0.8333, 0.8333, 0.0688], ["C", 0.6667, 1.0, 0.0688], ["C", 0.8333, 0.3333, 0.0688], ["C", 0.0, 0.6667, 0.0688], ["C", 0.0, 0.1667, 0.0688], ["Si", 0.1667, 0.5, 0.1102], ["Si", 0.3333, 0.8333, 0.1102], ["Si", 0.1667, 1.0, 0.1102], ["Si", 0.3333, 0.3333, 0.1102], ["Si", 0.5, 0.6667, 0.1102], ["Si", 0.5, 0.1667, 0.1102], ["Si", 0.6667, 0.5, 0.1102], ["Si", 0.8333, 0.8333, 0.1102], ["Si", 0.6667, 1.0, 0.1102], ["Si", 0.8333, 0.3333, 0.1102], ["Si", 0.0, 0.6667, 0.1102], ["Si", 0.0, 0.1667, 0.1102], ["C", 0.1667, 0.6667, 0.124], ["C", 0.3333, 0.0, 0.124], ["C", 0.1667, 0.1667, 0.124], ["C", 0.3333, 0.5, 0.124], ["C", 0.5, 0.8333, 0.124], ["C", 0.5, 0.3333, 0.124], ["C", 0.6667, 0.6667, 0.124], ["C", 0.8333, 0.0, 0.124], ["C", 0.6667, 0.1667, 0.124], ["C", 0.8333, 0.5, 0.124], ["C", 0.0, 0.8333, 0.124], ["C", 0.0, 0.3333, 0.124], ["Si", 0.1667, 0.6667, 0.1654], ["Si", 0.3333, 0.0, 0.1654], ["Si", 0.1667, 0.1667, 0.1654], ["Si", 0.3333, 0.5, 0.1654], ["Si", 0.5, 0.8333, 0.1654], ["Si", 0.5, 0.3333, 0.1654], ["Si", 0.6667, 0.6667, 0.1654], ["Si", 0.8333, 0.0, 0.1654], ["Si", 0.6667, 0.1667, 0.1654], ["Si", 0.8333, 0.5, 0.1654], ["Si", 0.0, 0.8333, 0.1654], ["Si", 0.0, 0.3333, 0.1654], ["C", 1.0, 0.5, 0.179], ["C", 0.1667, 0.8333, 0.179], ["C", 0.0, 0.0, 0.179], ["C", 0.1667, 0.3333, 0.179], ["C", 0.3333, 0.6667, 0.179], ["C", 0.3333, 0.1667, 0.179], ["C", 0.5, 0.5, 0.179], ["C", 0.6667, 0.8333, 0.179], ["C", 0.5, 1.0, 0.179], ["C", 0.6667, 0.3333, 0.179], ["C", 0.8333, 0.6667, 0.179], ["C", 0.8333, 0.1667, 0.179], ["Si", 1.0, 0.5, 0.2205], ["Si", 0.1667, 0.8333, 0.2205], ["Si", 0.0, 0.0, 0.2205], ["Si", 0.1667, 0.3333, 0.2205], ["Si", 0.3333, 0.6667, 0.2205], ["Si", 0.3333, 0.1667, 0.2205], ["Si", 0.5, 0.5, 0.2205], ["Si", 0.6667, 0.8333, 0.2205], ["Si", 0.5, 1.0, 0.2205], ["Si", 0.6667, 0.3333, 0.2205], ["Si", 0.8333, 0.6667, 0.2205], ["Si", 0.8333, 0.1667, 0.2205], ["C", 0.1667, 0.6667, 0.2343], ["C", 0.3333, 0.0, 0.2343], ["C", 0.1667, 0.1667, 0.2343], ["C", 0.3333, 0.5, 0.2343], ["C", 0.5, 0.8333, 0.2343], ["C", 0.5, 0.3333, 0.2343], ["C", 0.6667, 0.6667, 0.2343], ["C", 0.8333, 0.0, 0.2343], ["C", 0.6667, 0.1667, 0.2343], ["C", 0.8333, 0.5, 0.2343], ["C", 0.0, 0.8333, 0.2343], ["C", 0.0, 0.3333, 0.2343], ["H", 0.1667, 0.6667, 0.2577], ["H", 0.3333, 0.0, 0.2577], ["H", 0.1667, 0.1667, 0.2577], ["H", 0.3333, 0.5, 0.2577], ["H", 0.5, 0.8333, 0.2577], ["H", 0.5, 0.3333, 0.2577], ["H", 0.6667, 0.6667, 0.2577], ["H", 0.8333, 0.0, 0.2577], ["H", 0.6667, 0.1667, 0.2577], ["H", 0.8333, 0.5, 0.2577], ["H", 0.0, 0.8333, 0.2577], ["H", 0.0, 0.3333, 0.2577], ["O", 0.7289, 0.6385, 0.8431], ["Al", 0.1164, 0.425, 0.8447], ["B", 0.6743, 0.1709, 0.71], ["B", 0.2532, 0.5316, 0.7467], ["Al", 0.3282, 0.0106, 0.9489], ["O", 0.8438, 0.0519, 0.7786], ["O", 0.9861, 0.1151, 0.7225], ["O", 0.7204, 0.5803, 0.7071], ["O", 0.0756, 0.971, 0.7741], ["O", 0.0077, 0.4904, 0.6374], ["O", 0.6968, 0.0889, 0.8448], ["O", 0.5648, 0.3216, 0.9136], ["O", 0.2848, 0.9195, 0.7376], ["Al", 0.6965, 0.0769, 0.7653], ["Al", 0.0987, 0.2071, 0.8948], ["O", 0.5497, 0.9051, 0.7624], ["Al", 0.8556, 0.3165, 0.657], ["O", 0.9518, 0.1676, 0.9189], ["Al", 0.0848, 0.9004, 0.8985], ["Al", 0.3831, 0.3582, 0.7298], ["O", 0.5893, 0.6566, 0.7935], ["Al", 0.6401, 0.6357, 0.8798], ["O", 0.7272, 0.1659, 0.6819], ["O", 0.2816, 0.6259, 0.9623], ["O", 0.2003, 0.2278, 0.6821], ["O", 0.8621, 0.9478, 0.6823], ["O", 0.5246, 0.4556, 0.869], ["Al", 0.1756, 0.7436, 0.8668], ["O", 0.5496, 0.8259, 0.8195], ["O", 0.0145, 0.3722, 0.6833], ["Al", 0.2527, 0.0241, 0.7657], ["Al", 0.1724, 0.7408, 0.7207], ["Al", 0.3232, 0.8718, 0.6602], ["O", 0.8041, 0.6409, 0.9645], ["O", 0.6667, 0.8564, 0.6364], ["B", 0.155, 0.2667, 0.8133], ["O", 0.4963, 0.0096, 0.6346], ["O", 0.4709, 0.3663, 0.8132], ["O", 0.356, 0.066, 0.7974], ["Al", 0.6188, 0.4423, 0.8377], ["Al", 0.0966, 0.2874, 0.703], ["O", 0.0067, 0.023, 0.9657], ["Al", 0.155, 0.5423, 0.6648], ["O", 0.181, 0.8321, 0.9625], ["O", 0.6649, 0.3477, 0.9654], ["O", 0.5814, 0.1177, 0.8987], ["Al", 0.4889, 0.7575, 0.7836], ["B", 0.6222, 0.5811, 0.7715], ["Al", 0.8426, 0.0982, 0.8162], ["O", 0.2751, 0.3017, 0.905], ["O", 0.8176, 0.1545, 0.6351], ["O", 0.4703, 0.4303, 0.6954], ["O", 0.823, 0.162, 0.9662], ["B", 0.6905, 0.2009, 0.8272], ["O", 0.2793, 0.0059, 0.9113], ["O", 0.5491, 0.1703, 0.7115], ["O", 0.1903, 0.8559, 0.6343], ["Al", 0.4599, 0.6924, 0.6633], ["B", 0.6544, 0.2585, 0.9076], ["O", 0.8002, 0.3423, 0.9091], ["O", 0.3195, 0.1749, 0.7373], ["Al", 0.3526, 0.1787, 0.8232], ["O", 0.1682, 0.3607, 0.9645], ["O", 0.2019, 0.281, 0.7842], ["O", 0.0136, 0.2564, 0.8215], ["O", 0.6659, 0.6132, 0.9167], ["Al", 0.4186, 0.3026, 0.8899], ["O", 0.8615, 0.9415, 0.8296], ["Al", 0.367, 0.0708, 0.7137], ["Al", 0.0387, 0.9811, 0.844], ["Al", 0.1885, 0.0785, 0.6589], ["Al", 0.7876, 0.7561, 0.94], ["O", 0.828, 0.7018, 0.637], ["O", 0.1341, 0.5924, 0.8475], ["O", 0.7171, 0.3401, 0.6378], ["O", 0.9316, 0.8533, 0.9184], ["O", 0.1788, 0.3544, 0.6345], ["O", 0.0065, 0.7162, 0.7259], ["Al", 0.6892, 0.771, 0.8281], ["Al", 0.1192, 0.6611, 0.9405], ["O", 0.0995, 0.8579, 0.8581], ["B", 0.6016, 0.5602, 0.694], ["O", 0.4927, 0.8679, 0.676], ["O", 0.6765, 0.3115, 0.8375], ["O", 0.6104, 0.6802, 0.6792], ["O", 0.1201, 0.4883, 0.9264], ["Al", 0.7748, 0.7998, 0.6586], ["O", 0.3931, 0.1669, 0.8618], ["O", 0.3393, 0.5802, 0.773], ["O", 0.4793, 0.5134, 0.6361], ["O", 0.1162, 0.7307, 0.9047], ["O", 0.0303, 0.0081, 0.6365], ["O", 0.3315, 0.6876, 0.635], ["O", 0.2023, 0.7136, 0.6828], ["O", 0.1951, 0.6052, 0.7369], ["Al", 0.845, 0.6943, 0.7328], ["O", 0.6231, 0.7858, 0.8679], ["O", 0.9955, 0.5388, 0.966], ["O", 0.3323, 0.2044, 0.6362], ["O", 0.2608, 0.417, 0.8273], ["O", 0.4944, 0.4676, 0.7597], ["O", 0.1702, 0.1483, 0.828], ["O", 0.382, 0.8778, 0.8663], ["Al", 0.4096, 0.039, 0.8837], ["O", 0.7578, 0.6222, 0.7663], ["Al", 0.3693, 0.4399, 0.7932], ["Al", 0.9573, 0.3346, 0.9104], ["Al", 0.5534, 0.8994, 0.8542], ["B", 0.194, 0.4834, 0.951], ["O", 0.0601, 0.0433, 0.8799], ["Al", 0.966, 0.0229, 0.7586], ["B", 0.8953, 0.9757, 0.7102], ["O", 0.7225, 0.8603, 0.9603], ["O", 0.0492, 0.3301, 0.8775], ["O", 0.4761, 1.0, 0.9626], ["O", 0.7518, 0.1751, 0.7337], ["O", 0.2814, 0.0055, 0.6799], ["O", 0.5036, 0.4931, 0.9642], ["Al", 0.3282, 0.3834, 0.6586], ["Al", 0.6258, 0.4605, 0.944], ["O", 0.7277, 0.1832, 0.7992], ["Al", 0.8786, 0.054, 0.9492], ["Al", 0.643, 0.0161, 0.656], ["O", 0.3088, 0.5288, 0.6769], ["O", 0.2364, 0.4045, 0.7317], ["O", 0.3262, 0.155, 0.9653], ["O", 0.8541, 0.8737, 0.7326]]}, "structure_after_r2scan": {"lattice_angstrom": [[9.228, 5.328, 0.0], [-9.228, 5.328, 0.0], [0.0, 0.0, 45.682]], "sites_fractional": [["Si", 0.0018, 0.4995, 0.6009], ["Si", 0.1702, 0.8383, 0.5995], ["Si", 0.0108, 0.0033, 0.6009], ["Si", 0.1685, 0.3367, 0.5993], ["Si", 0.334, 0.6686, 0.5985], ["Si", 0.3389, 0.1766, 0.5996], ["Si", 0.4992, 0.5032, 0.6001], ["Si", 0.6691, 0.8366, 0.5988], ["Si", 0.4998, 0.0039, 0.5984], ["Si", 0.6787, 0.3357, 0.6031], ["Si", 0.8356, 0.6727, 0.6014], ["Si", 0.8326, 0.1625, 0.5986], ["C", 0.167, 0.6679, 0.5866], ["C", 0.3354, 0.0065, 0.5858], ["C", 0.1705, 0.1713, 0.5857], ["C", 0.3344, 0.5031, 0.5851], ["C", 0.502, 0.8361, 0.5858], ["C", 0.5093, 0.3392, 0.588], ["C", 0.6671, 0.6689, 0.5867], ["C", 0.8391, 0.9996, 0.5866], ["C", 0.6684, 0.1678, 0.5857], ["C", 0.8377, 0.5053, 0.5879], ["C", 0.0026, 0.8348, 0.5862], ["C", 0.9991, 0.3327, 0.5863], ["Si", 0.1657, 0.6663, 0.545], ["Si", 0.3336, 0.0016, 0.5447], ["Si", 0.167, 0.1671, 0.5448], ["Si", 0.3335, 0.5004, 0.5444], ["Si", 0.5004, 0.8335, 0.5445], ["Si", 0.5023, 0.3344, 0.5457], ["Si", 0.6665, 0.6668, 0.5451], ["Si", 0.8348, 0.9997, 0.5449], ["Si", 0.6666, 0.1673, 0.5448], ["Si", 0.834, 0.501, 0.5458], ["Si", 0.0003, 0.8333, 0.5451], ["Si", 0.9996, 0.3331, 0.5449], ["C", 0.1667, 0.5, 0.5311], ["C", 0.3333, 0.8333, 0.5311], ["C", 0.1667, 1.0, 0.5311], ["C", 0.3333, 0.3333, 0.5311], ["C", 0.5, 0.6667, 0.5311], ["C", 0.5, 0.1667, 0.5311], ["C", 0.6667, 0.5, 0.5311], ["C", 0.8333, 0.8333, 0.5311], ["C", 0.6667, 1.0, 0.5311], ["C", 0.8333, 0.3333, 0.5311], ["C", 0.0, 0.6667, 0.5311], ["C", 0.0, 0.1667, 0.5311], ["Si", 0.1667, 0.5, 0.4897], ["Si", 0.3333, 0.8333, 0.4897], ["Si", 0.1667, 1.0, 0.4897], ["Si", 0.3333, 0.3333, 0.4897], ["Si", 0.5, 0.6667, 0.4897], ["Si", 0.5, 0.1667, 0.4897], ["Si", 0.6667, 0.5, 0.4897], ["Si", 0.8333, 0.8333, 0.4897], ["Si", 0.6667, 1.0, 0.4897], ["Si", 0.8333, 0.3333, 0.4897], ["Si", 0.0, 0.6667, 0.4897], ["Si", 0.0, 0.1667, 0.4897], ["C", 0.1667, 0.6667, 0.4759], ["C", 0.3333, 0.0, 0.4759], ["C", 0.1667, 0.1667, 0.4759], ["C", 0.3333, 0.5, 0.4759], ["C", 0.5, 0.8333, 0.4759], ["C", 0.5, 0.3333, 0.4759], ["C", 0.6667, 0.6667, 0.4759], ["C", 0.8333, 0.0, 0.4759], ["C", 0.6667, 0.1667, 0.4759], ["C", 0.8333, 0.5, 0.4759], ["C", 0.0, 0.8333, 0.4759], ["C", 0.0, 0.3333, 0.4759], ["Si", 0.1667, 0.6667, 0.4345], ["Si", 0.3333, 0.0, 0.4345], ["Si", 0.1667, 0.1667, 0.4345], ["Si", 0.3333, 0.5, 0.4345], ["Si", 0.5, 0.8333, 0.4345], ["Si", 0.5, 0.3333, 0.4345], ["Si", 0.6667, 0.6667, 0.4345], ["Si", 0.8333, 0.0, 0.4345], ["Si", 0.6667, 0.1667, 0.4345], ["Si", 0.8333, 0.5, 0.4345], ["Si", 0.0, 0.8333, 0.4345], ["Si", 0.0, 0.3333, 0.4345], ["C", 1.0, 0.5, 0.4209], ["C", 0.1667, 0.8333, 0.4209], ["C", 0.0, 0.0, 0.4209], ["C", 0.1667, 0.3333, 0.4209], ["C", 0.3333, 0.6667, 0.4209], ["C", 0.3333, 0.1667, 0.4209], ["C", 0.5, 0.5, 0.4209], ["C", 0.6667, 0.8333, 0.4209], ["C", 0.5, 1.0, 0.4209], ["C", 0.6667, 0.3333, 0.4209], ["C", 0.8333, 0.6667, 0.4209], ["C", 0.8333, 0.1667, 0.4209], ["Si", 1.0, 0.5, 0.3794], ["Si", 0.1667, 0.8333, 0.3794], ["Si", 0.0, 0.0, 0.3794], ["Si", 0.1667, 0.3333, 0.3794], ["Si", 0.3333, 0.6667, 0.3794], ["Si", 0.3333, 0.1667, 0.3794], ["Si", 0.5, 0.5, 0.3794], ["Si", 0.6667, 0.8333, 0.3794], ["Si", 0.5, 1.0, 0.3794], ["Si", 0.6667, 0.3333, 0.3794], ["Si", 0.8333, 0.6667, 0.3794], ["Si", 0.8333, 0.1667, 0.3794], ["C", 0.1667, 0.6667, 0.3656], ["C", 0.3333, 0.0, 0.3656], ["C", 0.1667, 0.1667, 0.3656], ["C", 0.3333, 0.5, 0.3656], ["C", 0.5, 0.8333, 0.3656], ["C", 0.5, 0.3333, 0.3656], ["C", 0.6667, 0.6667, 0.3656], ["C", 0.8333, 0.0, 0.3656], ["C", 0.6667, 0.1667, 0.3656], ["C", 0.8333, 0.5, 0.3656], ["C", 0.0, 0.8333, 0.3656], ["C", 0.0, 0.3333, 0.3656], ["H", 0.1667, 0.6667, 0.3422], ["H", 0.3333, 0.0, 0.3422], ["H", 0.1667, 0.1667, 0.3422], ["H", 0.3333, 0.5, 0.3422], ["H", 0.5, 0.8333, 0.3422], ["H", 0.5, 0.3333, 0.3422], ["H", 0.6667, 0.6667, 0.3422], ["H", 0.8333, 0.0, 0.3422], ["H", 0.6667, 0.1667, 0.3422], ["H", 0.8333, 0.5, 0.3422], ["H", 0.0, 0.8333, 0.3422], ["H", 0.0, 0.3333, 0.3422], ["Si", 0.9926, 0.5004, 0.0007], ["Si", 0.1648, 0.8273, 0.0002], ["Si", 0.0017, 0.0003, 0.0006], ["Si", 0.1639, 0.3311, 0.0011], ["Si", 0.3245, 0.6562, 0.9992], ["Si", 0.3307, 0.1633, 0.0002], ["Si", 0.4966, 0.4925, 0.9994], ["Si", 0.6728, 0.8315, 0.9979], ["Si", 0.4961, 0.9978, 0.9979], ["Si", 0.6626, 0.3292, 0.0005], ["Si", 0.8254, 0.6555, 0.0005], ["Si", 0.8283, 0.1653, 0.0011], ["C", 0.1652, 0.6636, 0.0141], ["C", 0.3298, 0.9949, 0.0139], ["C", 0.1662, 0.1665, 0.0141], ["C", 0.3321, 0.4973, 0.0135], ["C", 0.4988, 0.8279, 0.0093], ["C", 0.4962, 0.3289, 0.0144], ["C", 0.663, 0.6638, 0.0132], ["C", 0.8317, 0.9974, 0.014], ["C", 0.661, 0.1618, 0.0137], ["C", 0.8281, 0.4951, 0.0153], ["C", 0.9969, 0.8278, 0.0123], ["C", 0.9971, 0.3332, 0.0136], ["Si", 0.1668, 0.6664, 0.0553], ["Si", 0.333, 0.9992, 0.0549], ["Si", 0.1669, 0.167, 0.0553], ["Si", 0.3335, 0.4998, 0.055], ["Si", 0.5, 0.8322, 0.0539], ["Si", 0.4992, 0.3325, 0.0551], ["Si", 0.6659, 0.6665, 0.0547], ["Si", 0.8326, 0.999, 0.0551], ["Si", 0.665, 0.1657, 0.0549], ["Si", 0.8322, 0.499, 0.0556], ["Si", 0.9995, 0.8321, 0.0547], ["Si", 0.9993, 0.3335, 0.055], ["C", 0.1667, 0.5, 0.0688], ["C", 0.3333, 0.8333, 0.0688], ["C", 0.1667, 1.0, 0.0688], ["C", 0.3333, 0.3333, 0.0688], ["C", 0.5, 0.6667, 0.0688], ["C", 0.5, 0.1667, 0.0688], ["C", 0.6667, 0.5, 0.0688], ["C", 0.8333, 0.8333, 0.0688], ["C", 0.6667, 1.0, 0.0688], ["C", 0.8333, 0.3333, 0.0688], ["C", 0.0, 0.6667, 0.0688], ["C", 0.0, 0.1667, 0.0688], ["Si", 0.1667, 0.5, 0.1102], ["Si", 0.3333, 0.8333, 0.1102], ["Si", 0.1667, 1.0, 0.1102], ["Si", 0.3333, 0.3333, 0.1102], ["Si", 0.5, 0.6667, 0.1102], ["Si", 0.5, 0.1667, 0.1102], ["Si", 0.6667, 0.5, 0.1102], ["Si", 0.8333, 0.8333, 0.1102], ["Si", 0.6667, 1.0, 0.1102], ["Si", 0.8333, 0.3333, 0.1102], ["Si", 0.0, 0.6667, 0.1102], ["Si", 0.0, 0.1667, 0.1102], ["C", 0.1667, 0.6667, 0.124], ["C", 0.3333, 0.0, 0.124], ["C", 0.1667, 0.1667, 0.124], ["C", 0.3333, 0.5, 0.124], ["C", 0.5, 0.8333, 0.124], ["C", 0.5, 0.3333, 0.124], ["C", 0.6667, 0.6667, 0.124], ["C", 0.8333, 0.0, 0.124], ["C", 0.6667, 0.1667, 0.124], ["C", 0.8333, 0.5, 0.124], ["C", 0.0, 0.8333, 0.124], ["C", 0.0, 0.3333, 0.124], ["Si", 0.1667, 0.6667, 0.1654], ["Si", 0.3333, 0.0, 0.1654], ["Si", 0.1667, 0.1667, 0.1654], ["Si", 0.3333, 0.5, 0.1654], ["Si", 0.5, 0.8333, 0.1654], ["Si", 0.5, 0.3333, 0.1654], ["Si", 0.6667, 0.6667, 0.1654], ["Si", 0.8333, 0.0, 0.1654], ["Si", 0.6667, 0.1667, 0.1654], ["Si", 0.8333, 0.5, 0.1654], ["Si", 0.0, 0.8333, 0.1654], ["Si", 0.0, 0.3333, 0.1654], ["C", 1.0, 0.5, 0.179], ["C", 0.1667, 0.8333, 0.179], ["C", 0.0, 0.0, 0.179], ["C", 0.1667, 0.3333, 0.179], ["C", 0.3333, 0.6667, 0.179], ["C", 0.3333, 0.1667, 0.179], ["C", 0.5, 0.5, 0.179], ["C", 0.6667, 0.8333, 0.179], ["C", 0.5, 1.0, 0.179], ["C", 0.6667, 0.3333, 0.179], ["C", 0.8333, 0.6667, 0.179], ["C", 0.8333, 0.1667, 0.179], ["Si", 1.0, 0.5, 0.2205], ["Si", 0.1667, 0.8333, 0.2205], ["Si", 0.0, 0.0, 0.2205], ["Si", 0.1667, 0.3333, 0.2205], ["Si", 0.3333, 0.6667, 0.2205], ["Si", 0.3333, 0.1667, 0.2205], ["Si", 0.5, 0.5, 0.2205], ["Si", 0.6667, 0.8333, 0.2205], ["Si", 0.5, 1.0, 0.2205], ["Si", 0.6667, 0.3333, 0.2205], ["Si", 0.8333, 0.6667, 0.2205], ["Si", 0.8333, 0.1667, 0.2205], ["C", 0.1667, 0.6667, 0.2343], ["C", 0.3333, 0.0, 0.2343], ["C", 0.1667, 0.1667, 0.2343], ["C", 0.3333, 0.5, 0.2343], ["C", 0.5, 0.8333, 0.2343], ["C", 0.5, 0.3333, 0.2343], ["C", 0.6667, 0.6667, 0.2343], ["C", 0.8333, 0.0, 0.2343], ["C", 0.6667, 0.1667, 0.2343], ["C", 0.8333, 0.5, 0.2343], ["C", 0.0, 0.8333, 0.2343], ["C", 0.0, 0.3333, 0.2343], ["H", 0.1667, 0.6667, 0.2577], ["H", 0.3333, 0.0, 0.2577], ["H", 0.1667, 0.1667, 0.2577], ["H", 0.3333, 0.5, 0.2577], ["H", 0.5, 0.8333, 0.2577], ["H", 0.5, 0.3333, 0.2577], ["H", 0.6667, 0.6667, 0.2577], ["H", 0.8333, 0.0, 0.2577], ["H", 0.6667, 0.1667, 0.2577], ["H", 0.8333, 0.5, 0.2577], ["H", 0.0, 0.8333, 0.2577], ["H", 0.0, 0.3333, 0.2577], ["O", 0.7111, 0.5887, 0.8418], ["Al", 0.1032, 0.386, 0.844], ["B", 0.677, 0.1417, 0.7106], ["B", 0.2523, 0.4955, 0.7449], ["Al", 0.3247, 0.0002, 0.9491], ["O", 0.848, 0.0165, 0.7782], ["O", 0.9977, 0.0936, 0.723], ["O", 0.7322, 0.5681, 0.7038], ["O", 0.0792, 0.9326, 0.7739], ["O", 0.005, 0.4773, 0.6374], ["O", 0.6757, 0.0393, 0.8432], ["O", 0.5552, 0.2929, 0.9143], ["O", 0.2868, 0.8843, 0.7364], ["Al", 0.6977, 0.0288, 0.7632], ["Al", 0.0836, 0.1712, 0.8947], ["O", 0.5524, 0.8562, 0.7599], ["Al", 0.8507, 0.3022, 0.6566], ["O", 0.9374, 0.138, 0.9182], ["Al", 0.0822, 0.8718, 0.8982], ["Al", 0.3794, 0.3207, 0.7261], ["O", 0.5867, 0.617, 0.7914], ["Al", 0.6263, 0.5913, 0.8786], ["O", 0.7214, 0.1487, 0.6813], ["O", 0.2746, 0.6141, 0.9617], ["O", 0.2072, 0.2072, 0.6816], ["O", 0.8666, 0.9272, 0.6836], ["O", 0.509, 0.4102, 0.8685], ["Al", 0.1676, 0.7085, 0.8665], ["O", 0.533, 0.776, 0.818], ["O", 0.0128, 0.3468, 0.6822], ["Al", 0.253, 0.9806, 0.7653], ["Al", 0.1713, 0.7065, 0.7193], ["Al", 0.322, 0.8479, 0.6591], ["O", 0.7967, 0.6285, 0.9651], ["O", 0.6687, 0.8459, 0.6366], ["B", 0.1295, 0.2174, 0.8129], ["O", 0.4945, 0.9946, 0.6345], ["O", 0.4465, 0.3179, 0.8121], ["O", 0.3521, 0.0226, 0.7976], ["Al", 0.5971, 0.3925, 0.8364], ["Al", 0.0945, 0.2592, 0.7012], ["O", 0.0029, 0.0135, 0.9655], ["Al", 0.155, 0.5141, 0.6628], ["O", 0.1797, 0.8224, 0.9626], ["O", 0.6621, 0.3364, 0.9656], ["O", 0.5785, 0.0933, 0.8987], ["Al", 0.4829, 0.7105, 0.7819], ["B", 0.6112, 0.5356, 0.7695], ["Al", 0.8251, 0.0496, 0.8156], ["O", 0.2607, 0.263, 0.9043], ["O", 0.8144, 0.1436, 0.6346], ["O", 0.4785, 0.4093, 0.6939], ["O", 0.8226, 0.1557, 0.9659], ["B", 0.6697, 0.1499, 0.8247], ["O", 0.2782, 0.9855, 0.9109], ["O", 0.5543, 0.1433, 0.7158], ["O", 0.1908, 0.8577, 0.6348], ["Al", 0.4583, 0.6711, 0.6629], ["B", 0.6484, 0.2336, 0.908], ["O", 0.7945, 0.3199, 0.9088], ["O", 0.3167, 0.1396, 0.7369], ["Al", 0.3371, 0.1303, 0.8232], ["O", 0.1676, 0.3488, 0.9648], ["O", 0.1598, 0.2219, 0.7819], ["O", 0.993, 0.208, 0.8231], ["O", 0.6607, 0.5879, 0.9158], ["Al", 0.4037, 0.2591, 0.8903], ["O", 0.8458, 0.8941, 0.8291], ["Al", 0.3721, 0.0404, 0.7138], ["Al", 0.0233, 0.9388, 0.8437], ["Al", 0.1952, 0.0519, 0.6571], ["Al", 0.7813, 0.7371, 0.9391], ["O", 0.8278, 0.6913, 0.6366], ["O", 0.1292, 0.5572, 0.8472], ["O", 0.715, 0.3307, 0.6376], ["O", 0.9317, 0.8228, 0.9188], ["O", 0.1793, 0.3505, 0.6346], ["O", 0.0052, 0.6727, 0.7278], ["Al", 0.6752, 0.7227, 0.8264], ["Al", 0.12, 0.6478, 0.9413], ["O", 0.0907, 0.8225, 0.8578], ["B", 0.6075, 0.5424, 0.6925], ["O", 0.4909, 0.8484, 0.6756], ["O", 0.655, 0.2618, 0.834], ["O", 0.6094, 0.6631, 0.6793], ["O", 0.113, 0.4666, 0.9263], ["Al", 0.7743, 0.7851, 0.6591], ["O", 0.3821, 0.1262, 0.8614], ["O", 0.329, 0.5341, 0.7723], ["O", 0.4775, 0.5064, 0.6357], ["O", 0.1181, 0.7089, 0.9047], ["O", 0.0348, 0.0031, 0.6362], ["O", 0.3296, 0.6757, 0.635], ["O", 0.1976, 0.6877, 0.6811], ["O", 0.2034, 0.576, 0.7348], ["Al", 0.8495, 0.6692, 0.7321], ["O", 0.6065, 0.738, 0.8662], ["O", 0.9915, 0.528, 0.9659], ["O", 0.3345, 0.1963, 0.6358], ["O", 0.2377, 0.3681, 0.8239], ["O", 0.4802, 0.4208, 0.7586], ["O", 0.1551, 0.1034, 0.8266], ["O", 0.374, 0.8406, 0.8664], ["Al", 0.4073, 0.0043, 0.8839], ["O", 0.7441, 0.574, 0.7625], ["Al", 0.3424, 0.3816, 0.79], ["Al", 0.9515, 0.3105, 0.9105], ["Al", 0.5371, 0.8505, 0.8525], ["B", 0.1892, 0.4685, 0.9509], ["O", 0.0471, 0.0086, 0.879], ["Al", 0.0, 0.0252, 0.7606], ["B", 0.905, 0.9513, 0.7117], ["O", 0.7189, 0.8476, 0.9596], ["O", 0.043, 0.3016, 0.8778], ["O", 0.475, 0.994, 0.9624], ["O", 0.7575, 0.1313, 0.7321], ["O", 0.2918, 0.9878, 0.6797], ["O", 0.4987, 0.4826, 0.964], ["Al", 0.3294, 0.3631, 0.6573], ["Al", 0.6152, 0.4405, 0.944], ["O", 0.7109, 0.129, 0.7974], ["Al", 0.8693, 0.0384, 0.9502], ["Al", 0.6401, 0.9984, 0.6555], ["O", 0.3102, 0.5082, 0.677], ["O", 0.2348, 0.3693, 0.7303], ["O", 0.3222, 0.1454, 0.9649], ["O", 0.8725, 0.852, 0.7334]]}, "definitions": "The barrier for holes is the channel's valence edge less the insulator's, and that for electrons is the insulator's conduction edge less the channel's. By our own rule, the glass's valence edge passes over one filled level for every 20 anions, which in oxides usually puts it 0.2 to 0.7 eV under the highest, and with nitrogen can put it further. Its conduction edge passes over up to as many empty levels that are spread over fewer than ten atoms.", "run_times": ["r²SCAN and HSE06 on the channel's crystal (8 atoms): 8 s on 16 vCPUs (Intel Xeon).", "melt, quench and vibrations of the glass with PET-MAD, 6 runs (125 atoms): 2,218 to 2,417 s each on 4 vCPUs (AMD EPYC).", "r²SCAN relaxation of the glass in the DFT code, 6 runs (125 atoms): 104 to 280 s each on 16 vCPUs (AMD EPYC).", "levels of the glass in the DFT code, once with HSE06 and twice with dielectric-dependent PBE0, 6 runs (125 atoms): 142 to 406 s each on 16 vCPUs (AMD EPYC, Intel Xeon).", "melt and quench of the insulator on the channel with PET-MAD, 10 runs (295 atoms): 812 to 2,198 s each on 16 vCPUs (AMD EPYC, Intel Xeon).", "r²SCAN relaxation of the stack in the DFT code, 10 runs (391 atoms): 185 to 352 s each on 16 vCPUs (AMD EPYC, Intel Xeon)."]}